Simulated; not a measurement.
{"formula": "AuHg3Br", "space_group": "R-3m", "property": "relaxed structure and formation energy", "method": {"name": "r²SCAN+rVV10", "program": "dft"}, "notes": ["DFT took every step of the relaxation. No distortion of lower symmetry was looked for, except any that an order of spins or orbitals brings, so the crystal may be unstable against one.", "The values with spin–orbit coupling rest on a further run, with no atom moved. All the others leave it out.", "The hull is built from a list of measured and predicted phases of these elements, in the same method. Most of those were relaxed by a learned potential and then loosely by DFT, which in a few left the potential's cell as it was.", "In our tests the cohesive energies of 22 transition metals missed by 0.4 eV per atom on average, and a compound carries its elements' errors in proportion.", "The states at the Fermi level are averaged over about 0.1 eV.", "The formation energy is relative to fcc Au, solid Hg and solid Br₂.", "Our list of phases has no other structure of this formula, so none was compared."], "caution": "Some of these results are doubtful; see the notes after them.", "structure": {"cell": {"a": 8.364, "c": 6.871}, "sites": [["Au", "3a", 0, 0, 0], ["Hg", "9d", 0.5, 0, 0.5], ["Br", "3b", 0, 0, 0.5]], "relaxed_in": "r²SCAN+rVV10", "before_relaxation": {"source": "a calculated one from the Alexandria database", "space_group": "C2/m", "cell": {"a": 10.804, "b": 8.51, "c": 6.865, "beta": 107.42}, "sites": [["Au", "2a", 0, 0, 0], ["Au", "2d", 0, 0.5, 0.5], ["Hg", "4i", 0.2366, 0, 0.292], ["Hg", "8j", 0.026, 0.2525, 0.7642], ["Br", "4i", 0.2448, 0, 0.7425]]}}, "values": {"formation_energy_eV_per_atom": -0.129, "energy_above_hull_meV_per_atom": 75, "cohesive_energy_eV_per_atom": 1.63, "band_gap_eV": 0.0, "states_at_fermi_level_per_eV_per_atom": 0.16, "unenhanced_sommerfeld_coefficient_mJ_per_K2_per_mol_of_atoms": 0.38, "density_g_per_cm3": 10.51, "volume_Å3_per_atom": 27.75, "magnetic_order": "none", "formation_energy_with_spin_orbit_eV_per_atom": -0.125, "band_gap_with_spin_orbit_eV": 0.0, "states_at_fermi_level_with_spin_orbit_per_eV_per_atom": 0.17, "dimensions_of_bonding": 3, "is_polar": false, "nearest_neighbours_Å": {"Au–Hg": 2.67, "Hg–Br": 3.33}, "neighbours": {"Au": "6 Hg at 2.67 Å and 2 Br at 3.44 Å", "Hg": "2 Au at 2.67 Å (180° apart), 4 Hg at 3.33 Å and 2 Br at 3.33 Å", "Br": "6 Hg at 3.33 Å and 2 Au at 3.44 Å"}, "lowest_mixture_of_other_formulas": [{"formula": "HgBr", "space_group": "I4/mmm", "share_of_atoms": 0.4, "formation_energy_eV_per_atom": -0.492, "structure_is_from": "the Materials Project"}, {"formula": "Au6Hg5", "space_group": "P6_3/mcm", "share_of_atoms": 0.367, "formation_energy_eV_per_atom": -0.018, "structure_is_from": "the Materials Project"}, {"formula": "Hg", "share_of_atoms": 0.233}], "energy_above_that_mixture_meV_per_atom": 75, "lower_form_from_a_second_start": {"space_group": "Imma", "cell": {"a": 8.39, "b": 9.394, "c": 6.833}, "sites": [["Au", "4a", 0, 0, 0], ["Hg", "4e", 0, 0.25, 0.1975], ["Hg", "8g", 0.25, 0.0064, 0.25], ["Br", "4e", 0, 0.25, 0.6138]]}}, "notes_on_the_results": {"notes": ["The crystal's relaxation began in space group C2/m with 10 atoms in the primitive cell, and ended within 0.03 Å of the higher symmetry of space group R-3m.", "Started from a learned potential's guess instead, DFT relaxes the crystal into another form, with space group Imma and 26.93 Å³ per atom, which is 19 meV per atom lower, and which the energy above the hull doesn't count.", "Neighbours in that form: Au has 6 Hg at 2.71 Å. Hg1 has 2 Au at 2.71 Å, 1 Br at 2.84 Å and 4 Hg at 3.13 Å. Hg2 has 2 Au at 2.71 Å (177° apart), 4 Hg (2 at 3.13 and 2 at 3.42 Å) and 2 Br at 3.33 Å [2 more Br at 3.98 Å]. Br has 5 Hg (1 at 2.84 and 4 at 3.33 Å) [BrHg₅ square pyramid].", "The other values and the later notes are of the crystal, and not of that form.", "No lower state came from starting with parallel spins.", "Its electrons could fill whole bands, but these overlap the next by at least 1.62 eV."], "on_the_method": {"known_error": "On compounds with a large volume per atom in our tests, it missed measured formation enthalpies by 0.06 eV per atom and volumes by 1.7% on average. Its competing phases and elements may have used any of our builds. Put on one zero, their energies agreed within 0.13 meV per atom in nine of ten, but about one magnetic run in fifty ended in another state."}}, "run_times": {"relaxation_and_ground_state": ["The learned potential PET-MAD, first guess at the structure, which DFT may not use (10 atoms): 16 s on 4 vCPUs (AMD EPYC).", "r²SCAN+rVV10 single point, 7 runs: from 7 s (5 atoms, 7×7×7 k-mesh, light settings) to 20 s (10 atoms, 40 k-points, spin-polarised) on 4 vCPUs (Intel Xeon), summing to 94 s.", "r²SCAN+rVV10 single point, 5 runs (10 atoms, light settings): from 7 s (126 k-points, spin-polarised) to 19 s (147 k-points, spin-polarised) on 16 vCPUs (Intel Xeon), summing to 55 s.", "r²SCAN+rVV10 relaxation, 9 runs: from 6 s (5 atoms, 7×7×7 k-mesh, 4 steps) to 27 s (10 atoms, 140 k-points, 9 steps) on 16 vCPUs, summing to 2.3 min.", "r²SCAN+rVV10 single point with band energies (5 atoms, 325 k-points, bands at 189 k-points): 5 s on 16 vCPUs (AMD EPYC).", "r²SCAN+rVV10 single point with density of states (5 atoms, 180 k-points, 1,440-point k-mesh for the density of states): 15 s on 4 vCPUs (Intel Xeon).", "r²SCAN+rVV10+SOC single point with density of states (5 atoms, 180 k-points, 1,440-point k-mesh for the density of states): 17 s on 16 vCPUs (Intel Xeon).", "Together these used 66 vCPU-minutes."]}}